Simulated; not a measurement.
{"formula": "Y3Al4", "space_group": "Cmcm", "property": "Bader charges", "method": {"name": "r²SCAN, with Bader's analysis of the density", "program": "our DFT code", "known_error": "In our tests on over 100 crystals, our DFT code's and VASP's mean charges of an element differed by 0.01 e in the median, and by about 0.3 e at most, in perchlorates, where our DFT code's match a calculation with all the electrons."}, "notes": ["Sites are numbered by element in the order of the structure's list, and are given only where an element's atoms differ by 0.05 e or more.", "A Bader charge is not an oxidation state: in a salt it's usually smaller, and in an alloy it also counts how the atoms share the space.", "Our own script averages the atoms' charges, and gives any maximum of the density on a bond between two like atoms of a non-metal or metalloid to those atoms.", "Electrons between the atoms, as in an electride, count as an atom's unless the density has a maximum there."], "structure": {"cell": {"a": 4.27, "b": 11.043, "c": 13.968}, "sites": [["Y", "4c", 0, 0.0054, 0.25], ["Y", "8f", 0, 0.2877, 0.6022], ["Al", "4a", 0, 0, 0], ["Al", "4c", 0, 0.2877, 0.25], ["Al", "8f", 0, 0.4252, 0.0969]], "relaxed_in": "r²SCAN", "starting_structure": "a calculated one from the Alexandria database"}, "values": {"mean_charges_e": {"Y": 1.48, "Al": -1.11}, "charges_of_unlike_sites_e": {"Al1": -0.59, "Al2": -1.39, "Al3": -1.23}, "mean_basin_volumes_Å3": {"Y": 18.4, "Al": 27.4}}, "ground_state": {"method": "r²SCAN", "program": "our DFT code", "energy_above_hull_meV_per_atom": 58, "magnetic_order": "none"}, "notes_on_the_results": {"notes": ["The remaining notes are on the crystal's structure and ground state.", "Another structure of this formula, one from Alexandria in space group Immm, lies 32 meV per atom below the crystal."]}, "run_times": {"this_property": ["Our DFT code, r²SCAN single point with Bader charges (14 atoms, 288 k-points): 13 s on 16 vCPUs (Intel Xeon)."]}}